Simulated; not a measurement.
{"formula": "Zr3N", "space_group": "Cmme", "property": "orbital make-up of the electronic states", "method": {"name": "r²SCAN, with Löwdin's projections of the states", "program": "our DFT code", "known_error": "In our tests on 61 crystals, our DFT code and VASP agreed within 0.05 eV on a centre and 1 point on a share nine times in ten, but another choice of orbitals often changes a share by 10 to 60% of itself, and typically moves a centre by 0.1 eV, or by 0.3 for an early metal's d and 0.7 for a metal's p."}, "notes": ["Our DFT code projects the states on free atoms' orbitals, made orthogonal by Löwdin's method, and our own script averages over energy, so counts and shares are approximate.", "A shell's centre is the mean energy of the middle 80% of its filled states, over all its element's atoms, and its marks are the means around their 10% and 90% points. Its count includes its share of the bonds, so a formally empty shell has one too.", "What a shell has below the lowest energy that is counted, as in the 2s bands of N, O and F, is left out, so its count can be short.", "Energies are from the Fermi level, and states are counted down to −12 eV. A shell may have gaps between its marks, so its centre is a mean and needn't be a level. Weight in a distant band can pull a mark far out, and the centre too.", "Densities of states are of both spins, and are converged to about 5%, except beside narrow peaks and in dips. Those at the Fermi level are averaged over about 0.1 eV, so beside a steep edge they take in its tail.", "The rest of the states lies in shells that aren't named, such as most elements' outer s, or in no orbital, as between the atoms. Most metals' empty p shells aren't projected on, so their neighbours' counts and shares take in part of that weight."], "structure": {"cell": {"a": 4.568, "b": 13.799, "c": 9.167}, "sites": [["Zr", "4g", 0, 0.25, 0.1162], ["Zr", "4g", 0, 0.25, 0.6334], ["Zr", "8m", 0, 0.0801, 0.38], ["Zr", "8m", 0, 0.0871, 0.8775], ["N", "8m", 0, 0.0823, 0.6248]], "relaxed_in": "r²SCAN", "starting_structure": "a calculated one from the Alexandria database"}, "values": {"filled_shells": {"Zr 4d": {"electrons_per_atom": 2.9, "centre_eV": -1.8, "lower_mark_eV": -5.1, "upper_mark_eV": -0.4}, "N 2p": {"electrons_per_atom": 4.1, "centre_eV": -4.98, "lower_mark_eV": -6.1, "upper_mark_eV": -3.5}}, "states_at_the_fermi_level_per_eV_per_atom": 0.58, "mean_states_per_eV_per_atom_in_ranges_from_the_fermi_level": {"−1.5 to 0 eV": 0.81, "−0.3 to 0 eV": 0.7, "0 to 0.3 eV": 0.66, "0 to 1.5 eV": 0.8}, "shares_at_the_fermi_level_percent": {"Zr 4d": 86, "N 2p": 3, "the rest": 11}, "states_at_the_fermi_level_per_eV_per_atom_of_its_element": {"Zr 4d": 0.66, "N 2p": 0.075}}, "ground_state": {"method": "r²SCAN", "program": "our DFT code", "energy_above_hull_meV_per_atom": 62, "magnetic_order": "none"}, "notes_on_the_results": {"notes": ["Within 1.5 eV of the Fermi level the density of states, per eV and atom and averaged over about 0.1 eV, is highest (1.06) at +1.20 eV. Within 1.5 eV of the Fermi level it is lowest (0.58) at +0.05 eV."]}, "run_times": {"this_property": ["Our DFT code, r²SCAN single point with density of states (16 atoms, 256 k-points, 1,575-point k-mesh for the density of states): 54 s on 16 vCPUs (AMD EPYC)."]}}